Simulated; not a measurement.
{"formula": "ZnAl2O4", "space_group": "Fd-3m", "property": "effective masses", "method": {"name": "r²SCAN without spin–orbit coupling or phonons, as the bare bands' conductivity masses, averaged over each edge's carriers at 300 K", "program": "The DFT code and BoltzTraP2 26.3.1", "known_error": "In our tests against HSE06 with spin–orbit coupling, r²SCAN's mean masses were 8% off for the electrons of 12 semiconductors and 13% off for the holes of nine, which were mostly too light."}, "notes": ["The distance to the next band is the least at one k-point, among the states within 0.1 eV of the edge.", "The remaining notes are on the crystal's structure and ground state.", "The gap in r²SCAN is typically 20 to 30% too narrow, by our tests."], "structure": {"origin_choice": 2, "cell": {"a": 8.079}, "sites": [["Zn", "8a", 0.125, 0.125, 0.125], ["Al", "16d", 0.5, 0.5, 0.5], ["O", "32e", 0.2641, 0.2641, 0.2641]], "relaxed_in": "r²SCAN", "starting_structure": "a measured one from the Crystallography Open Database"}, "values": {"electron_mass_mₑ": 0.38, "electron_density_of_states_mass_mₑ": 0.37, "effective_density_of_conduction_states_at_300_K_per_cm3": 5.7e+18, "conduction_bottom_at": "Γ", "distance_to_the_next_conduction_band_eV": 3.29, "hole_mass_mₑ": 1.8, "hole_density_of_states_mass_mₑ": 7.9, "effective_density_of_valence_states_at_300_K_per_cm3": 5.5e+20, "valence_top_at": "Γ", "distance_to_the_next_valence_band_eV": 0.0}, "ground_state": {"method": "r²SCAN", "program": "dft", "energy_above_hull_meV_per_atom": 0, "magnetic_order": "none"}, "notes_on_the_results": {"notes": ["Three bands meet at the valence top."]}, "run_times": {"this_property": ["r²SCAN single point with band energies, 4 runs (14 atoms, 4×4×4 k-mesh): from 2 s (bands at 1 k-point) to 6 s (bands at 116 k-points) on 4 vCPUs (AMD EPYC), summing to 16 s.", "r²SCAN single point with band energies, 3 runs (14 atoms, 4×4×4 k-mesh): from 10 s (bands at 244 k-points) to 14 s (bands at 320 k-points) on 16 vCPUs, summing to 35 s.", "BoltzTraP2, band interpolation and Boltzmann transport (14 atoms, 7 bands, 427 irreducible k-points): 22 s on 4 vCPUs (AMD EPYC).", "Together these used 12 vCPU-minutes."]}}